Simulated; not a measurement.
{"formula": "CoSi2", "space_group": "Fm-3m", "property": "dilute substitutional solute", "of": {"solute": "Mn"}, "method": {"name": "r²SCAN supercell, relaxed in a fixed cell and corrected for its strain", "program": "dft", "known_error": "In pure non-magnetic metals, plain r²SCAN missed 22 measured heats of solution by 0.13 eV on average and up to 0.5, 32 changes of volume by 0.6 Å³ and up to 3.8, with transition metals' the worst, and 18 bindings with a vacancy by 0.07 eV and up to 0.2, and all three heats at saturation were 0.3 to 0.7 eV too high; no compound was checked."}, "notes": ["One atom of Mn took the place of one of Co or Si in a supercell of 60 atoms that repeats every 9.9 Å, and the atoms were relaxed in the fixed cell. Each of two unlike sites was calculated.", "No site between the atoms was calculated. Each relaxation kept its starting symmetry, so a lower form with less would have been missed. Zero-point motion and the entropy of vibrations are left out."], "values": {"replaces": "Co", "heat_of_solution_from_its_element_eV": 0.17, "chemical_potential_of_the_replaced_atom_for_that_heat_from_its_element_eV": -1.2, "heat_of_solution_at_saturation_eV": 0.88, "change_of_volume_Å3_per_solute_atom": 4.5, "solute_moment_μB": 1.8}, "structure": {"cell": {"a": 5.315}, "sites": [["Co", "4a", 0, 0, 0], ["Si", "8c", 0.25, 0.25, 0.25]], "relaxed_in": "r²SCAN", "starting_structure": "a measured one from the Crystallography Open Database"}, "ground_state": {"method": "r²SCAN", "program": "dft", "energy_above_hull_meV_per_atom": 0, "magnetic_order": "none"}, "notes_on_the_results": {"notes": ["Its heat of solution on Co is 0.17 eV, counted from antiferromagnetic δ-Mn (space group Im-3m, lower in r²SCAN than its usual form). That is for the growth of the host that favours the solute most, with a chemical potential, counted from the element at 0 K, of −1.20 eV for Co, in equilibrium with elemental Si. It would be 0.61 eV on Si, in the growth that favours each. So those differences aren't site preferences. In a growth in which the host is poorest in Co, the Mn prefers the site of Co to that of Si by 0.69 eV. In a growth in which the host is poorest in Si, the Mn prefers the site of Si to that of Co by 0.05 eV. At saturation the heat on Co is 0.88 eV, with chemical potentials, counted from the elements at 0 K, of −0.71 eV for Mn and −1.20 eV for Co, in equilibrium with elemental Si and solid Mn₄Si₇ from our own calculations. That heat depends on how stable solid Mn₄Si₇ really is, for which only a predicted structure was used. The higher that is, the less dissolves.", "Relaxing moves the nearest atoms: 8 Si by 0.06 Å outwards on average. By the cell's stress and the host's bulk modulus, each atom of Mn would swell the crystal by 4.5 Å³, or 36% of a mean atom's volume. For the fixed cell's strain, 0.01 eV has been taken off its energy there. The Mn has a moment of 1.81 μB. A real solute's may fluctuate or be screened, which this calculation can't show, and its size and heat depend on it. The cell has a net moment of 2.04 μB, along the solute's."]}, "run_times": {"this_property": ["Choice of a supercell: 4 s on 16 vCPUs (Intel Xeon).", "r²SCAN single point, 3 runs (3 atoms, 3,840 k-points): 14 to 20 s each on 4 vCPUs (Intel Xeon), summing to 48 s.", "r²SCAN single point, 4 runs (60 atoms, spin-polarised): from 41 s (3×3×3 k-mesh) to 3.0 min (192 k-points) on 16 vCPUs (AMD EPYC), summing to 6.8 min.", "r²SCAN relaxation in a fixed cell, 6 runs (60 atoms, 3×3×3 k-mesh): from 17 s (4 steps) to 64 s (spin-polarised, 5 steps) on 16 vCPUs (AMD EPYC), summing to 3.3 min.", "Together these used 2.8 vCPU-hours.", "Its runs, timed or not, include those on the perfect crystal, but not any shared ones behind its elements' energies and its competing phases."]}}